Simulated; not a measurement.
{"defect": "a vacancy of O", "place": "7.2 Å from the electrode's outer plane at interface 2, in the amorphous HfO₂", "stack": "amorphous HfO₂ between TaN(001) electrodes", "series": ["A vacancy of O, in a stack of amorphous HfO₂ between TaN(001) electrodes, by its depth"], "model": "The clean cell has 301 atoms and an area of 126 Å², with sides of 11.2 and 11.2 Å. It repeats the electrode and the oxide with no vacuum, so it's a shorted capacitor with two interfaces, whose outer planes of metal are 18.6 Å apart. The electrode is 5 atomic planes of stoichiometric rock-salt TaN(001). It has r²SCAN's lattice. The oxide has its exact formula, with no further oxygen for the electrode. So thin a glass lies partly in layers along the electrodes. The learned potential PET-MAD melted the oxide and cooled it over 19 ps to its bulk's density, with springs that kept the electrode whole and the layers from mixing. r²SCAN took the lowest of 3 such stacks, moved oxygen between its faces and its middle to let out a frozen charge, tried 28 local disturbances on it (none of the last round lowered it by over 0.06 eV), and relaxed its atoms and period. It is one model, and a real interface has many structures. A barrier comes from a straight line through the oxide's inner potentials, extended towards the metal, though in a glass they can bend. ", "method": "Plane-wave PAW DFT, with waves that fade out about a cutoff of 510 eV and end at 561, a shifted 2×2×1 k-mesh and 0.2 eV of Gaussian smearing, extrapolated to none. The meta-GGA r²SCAN and the screened hybrid HSE06 each relaxed all the atoms, and the meta-GGA LAK is a single point on r²SCAN's structures. Each functional's last run had a search for lower electronic states, and a free spin unless a note says otherwise. A hybrid gives the oxide the widest gap of these, and is the least suited to the metal. The learned potential PET-MAD relaxed 8 starts at this site. r²SCAN relaxed 1 of the resulting forms and the unrelaxed site, and then the lowest with its ions moved as for a higher and a lower charge. HSE06 began from r²SCAN's lowest, from any near rival of another charge, from the unrelaxed site, and with those moves if a level lay near the Fermi level. Before r²SCAN's lowest form was chosen, another learned potential relaxed 64 distortions of the best so far, which gave no new form to try. The lattice is the clean stack's. Every formation energy includes r²SCAN's step to a 4×4×1 mesh, which is −0.00 eV. The oxide's band edges are its bulk's in the same functional, lined up by the potential at its inner atoms. A glass's lie in the tails of its bands. The cell is neutral, so any charge on the defect comes from the electrodes, whose Fermi level sets it. Every value is for this cell's 8.0 × 10¹³ defects per cm², with no correction to a lone defect. Inside the oxide that density favours smaller charges, lowers a positive defect's levels and raises a negative one's. No value has vibrations or temperature.", "known_errors": "Against 10 measured barriers for electrons, in stacks with stoichiometric interfaces, HSE06 was 1.34 eV off on average (42% of their size), mostly too low. That failed our check, as it did no better between like cases than predicting no change. Against 8 measured barriers for electrons, in stacks with oxidised interfaces, HSE06 was 0.80 eV off on average (25% of their size), mostly too low. That failed our check, as it did no better between like cases than predicting no change. A defect's shift of the barrier had the measured sign in 9 of 9 cases in HSE06, as a median over sites, though 7 of those medians were under 0.1 eV. No formation energy or size of a shift was checked. Where this model's barriers differ from a real gate's, a defect inside the oxide can take another charge there, and its energy differs by about its charge times that. In r²SCAN, doubling the cell's area (at one k-point) lowered the formation energies of charged defects inside the oxide by 0.07 to 0.21 eV in HfO₂ (four cases, averaging 3.5% of their mean size) and by 0.4 to 0.5 eV in SiO₂ (three, 23%). It moved two in amorphous Al₂O₃ by −0.1 and +0.7 eV, the second of which had rebuilt the small cell's glass, and two at an interface by up to 0.06 eV. A harder search, from other random starts, agreed within 0.02 eV in 22 of 23 sampled cases, and lowered one O vacancy in a glass by 1.4 eV (23%). Both used only PET-MAD. Further starts from another learned potential lowered 5 of 50 cases by over 0.1 eV, by a median of 0.4 eV (19%) and up to 4.8, and the method says whether this case had those. No search annealed, so a lower form can still be missed, above all in a glass.", "conventions": "A formation energy exchanges atoms with O₂ molecules. Edges and peaks count from the Fermi level, and the near atoms' places from the defect, with z rising through the oxide from interface 1 to 2. The barrier runs from the Fermi level to the oxide's conduction edge, and HSE06's is for its own relaxed stack. The bands' shift fades towards a far electrode because the two are shorted. A peak is one in the density of Kohn–Sham states on the oxide's atoms near the defect, between −5 and +2.8 eV, and isn't a charge transition level. An orbital of both spins that lay wholly on those atoms would count as two states. The defect's charge state counts from the clean site, and is inferred from the count of electrons, the spin and the electrode's gain of Bader electrons, where those agree. Other charge states are given if they were found within 0.7 eV in r²SCAN, or 0.35 in HSE06. The electrode's gain is a tenth to four fifths of the charge, since the oxide's polarisation offsets part of it, and its outer layer can take part. The energy of moving this site's O atom elsewhere is the vacancy's formation energy plus that of the O in its new place, in a separate cell with r²SCAN's structure, so the two don't interact. A negative scavenging energy means that the electrode's interior would take it. An O that is added at the interface often takes another's site and pushes that one along it or into the oxide, so its energy depends on this model's structure.", "the_site_in_the_clean_stack_in_r²SCAN": [{"atom": "O141", "bonds_angstrom": ["Hf 1.98", "Hf 2.08", "Hf 2.11"], "bader_charge": -1.31}], "formation_energy_eV": {"HSE06": 5.77, "LAK": 5.97, "r²SCAN": 6.02}, "inferred_charge_state": {"HSE06": "0", "LAK": "0", "r²SCAN": "0"}, "scavenging_energies_eV": {"between the electrode's inner atoms": {"HSE06": 5.24, "LAK": 4.86, "r²SCAN": 4.99}, "in a vacancy of N that the electrode already has": {"HSE06": 4.23, "LAK": 4.57, "r²SCAN": 4.1}}, "moving_its_O_to_the_nearer_interface_eV": {"HSE06": 1.63, "LAK": 2.26, "r²SCAN": 1.81}, "electron_barrier_of_the_clean_interface_eV": {"HSE06": 1.12, "LAK": 0.76, "r²SCAN": 0.78}, "agreement_of_the_functionals": {"formation_energy": "the same sign in all, with a spread of 0.25 eV, or 4% of its mean size"}, "relaxed_structure": {"HSE06": {"bonds_angstrom": {"Hf178": {"O235": 1.99, "O243": 2.03, "O195": 2.11, "O177": 2.32, "O169": 2.44}, "Hf297": {"O198": 1.98, "O177": 2.04, "O144": 2.08, "O223": 2.08, "O226": 2.21}, "Hf237": {"O198": 2.02, "O273": 2.03, "O278": 2.1, "O195": 2.15, "O290": 2.26, "O247": 2.35}}, "distances_across_the_vacancy_angstrom": {"Hf297–Hf237": {"now": 3.34, "clean": 3.35}, "Hf178–Hf237": {"now": 3.24, "clean": 3.38}, "Hf178–Hf297": {"now": 3.2, "clean": 3.79}}, "new_bonds_between_host_atoms_angstrom": {"O177–Hf178": 2.32}, "broken_bonds_angstrom": {"O159–Hf178": 2.93}, "largest_move_of_a_host_atom_angstrom": {"within 5 Å": 0.56, "beyond": 0.2}, "near_atoms_angstrom": {"Hf178": [1.37, -0.69, -0.03], "Hf297": [-0.39, 1.95, -0.44], "Hf237": [-1.57, -0.61, 1.33], "O195": [-0.07, -2.03, 0.73], "O177": [1.6, 1.54, -0.64], "O198": [-1.96, 1.15, 0.43], "O144": [-0.8, 1.07, -2.28], "O169": [0.33, -1.97, -1.83], "O243": [2.42, 0.18, 1.48], "O223": [0.24, 2.43, 1.49], "O273": [-0.57, 0.27, 2.86], "O235": [2.69, -0.8, -1.52], "Hf301": [-1.35, -1.01, -2.91], "Hf244": [2.35, 2.37, 1.26], "O278": [-3.35, -1.48, 0.62], "O215": [-2.2, -2.53, -1.75], "Hf299": [-0.68, -3.62, -0.97], "O290": [-1.64, -2.33, 2.8], "O226": [-1.31, 3.49, -1.74], "O247": [-3.26, 0.5, 2.52]}}, "r²SCAN": {"bonds_angstrom": {"Hf178": {"O235": 1.98, "O243": 2.02, "O195": 2.12, "O177": 2.33, "O169": 2.45}, "Hf297": {"O198": 1.98, "O177": 2.04, "O223": 2.07, "O144": 2.07, "O226": 2.21}, "Hf237": {"O198": 2.02, "O273": 2.03, "O278": 2.1, "O195": 2.15, "O290": 2.27, "O247": 2.34}}, "distances_across_the_vacancy_angstrom": {"Hf297–Hf237": {"now": 3.35, "clean": 3.35}, "Hf178–Hf237": {"now": 3.25, "clean": 3.37}, "Hf178–Hf297": {"now": 3.21, "clean": 3.79}}, "new_bonds_between_host_atoms_angstrom": {"O177–Hf178": 2.33}, "broken_bonds_angstrom": {"O159–Hf178": 2.88}, "largest_move_of_a_host_atom_angstrom": {"within 5 Å": 0.55, "beyond": 0.14}}}, "other_minima_without_the_electronic_search": {"r²SCAN": [{"eV_higher": 0.74}]}, "electrons": {"HSE06": {"oxide_edges_nearest_the_defect_in_the_clean_stack_eV": {"valence": -4.37, "conduction": 1.18}, "those_edges_as_the_layer_of_defects_shifts_them_eV": {"valence": -4.39, "conduction": 1.16}, "peaks_that_it_adds_in_that_gap": [{"eV": -1.45, "state": "filled", "states_on_the_near_atoms": 1.8, "mostly_on": ["Hf178", "Hf297", "Hf237"]}], "bader_electrons_gained_by_the_electrode": -0.01, "bader_charges": {"Hf178": 2.07, "Hf297": 2.46, "Hf237": 2.53}, "their_changes_from_the_clean_stack": {"Hf178": -0.68, "Hf297": -0.3, "Hf237": -0.22}, "spin_on_the_near_atoms_muB": 0.0, "shift_of_the_oxide's_bands_eV_by_distance_from_that_interface": {"4 Å": -0.01, "7 Å": -0.03, "10 Å": -0.04, "12 Å": 0.01, "15 Å": 0.0}}, "LAK": {"oxide_edges_nearest_the_defect_in_the_clean_stack_eV": {"valence": -3.76, "conduction": 0.83}, "those_edges_as_the_layer_of_defects_shifts_them_eV": {"valence": -3.77, "conduction": 0.81}, "peaks_that_it_adds_in_that_gap": [{"eV": -1.23, "state": "filled", "states_on_the_near_atoms": 1.8, "mostly_on": ["Hf178", "Hf297", "Hf237"]}], "bader_electrons_gained_by_the_electrode": 0.0, "bader_charges": {"Hf178": 2.03, "Hf297": 2.47, "Hf237": 2.54}, "their_changes_from_the_clean_stack": {"Hf178": -0.71, "Hf297": -0.29, "Hf237": -0.21}, "spin_on_the_near_atoms_muB": 0.0, "shift_of_the_oxide's_bands_eV_by_distance_from_that_interface": {"4 Å": -0.01, "7 Å": -0.03, "10 Å": -0.03, "12 Å": 0.0, "15 Å": -0.01}}, "r²SCAN": {"oxide_edges_nearest_the_defect_in_the_clean_stack_eV": {"valence": -3.61, "conduction": 0.83}, "those_edges_as_the_layer_of_defects_shifts_them_eV": {"valence": -3.63, "conduction": 0.82}, "peaks_that_it_adds_in_that_gap": [{"eV": -1.08, "state": "filled", "states_on_the_near_atoms": 1.8, "mostly_on": ["Hf178", "Hf297", "Hf237"]}], "bader_electrons_gained_by_the_electrode": 0.0, "bader_charges": {"Hf178": 2.04, "Hf297": 2.41, "Hf237": 2.48}, "their_changes_from_the_clean_stack": {"Hf178": -0.65, "Hf297": -0.3, "Hf237": -0.23}, "spin_on_the_near_atoms_muB": 0.0, "shift_of_the_oxide's_bands_eV_by_distance_from_that_interface": {"4 Å": -0.01, "7 Å": -0.03, "10 Å": -0.03, "12 Å": 0.0, "15 Å": -0.01}}}, "run_times": ["search of the defect's forms with the learned potential PET-MAD, 5 runs (300 to 302 atoms): 211 to 529 s each on 16 vCPUs (AMD EPYC, Intel Xeon).", "relaxation with r²SCAN, 21 runs (300 to 302 atoms): 140 to 2,158 s each on 32 vCPUs (AMD EPYC, Intel Xeon).", "single point with r²SCAN, 12 runs (300 to 302 atoms): 437 to 2,897 s each on 32 vCPUs (AMD EPYC, Intel Xeon).", "relaxations with a learned potential, and not DFT, 5 runs (300 to 302 atoms): 11 to 18 s each on one shared H100.", "single point with HSE06, 5 runs (300 to 301 atoms): 284 to 391 s each on one H200.", "relaxation with HSE06 (301 atoms): 71 s on one H100.", "relaxation with HSE06, 3 runs (300 atoms): 99 to 161 s each on one H200.", "single point with LAK, 6 runs (300 to 302 atoms): 1,322 to 4,420 s each on 32 vCPUs (AMD EPYC, Intel Xeon).", "survey of an interstitial's places with the learned potential PET-MAD, 2 runs (302 atoms): 174 to 232 s each on 16 vCPUs (AMD EPYC).", "single point with HSE06, 2 runs (302 atoms): 379 to 387 s each on one H100.", "single point with PBEsol, 5 runs (300 to 302 atoms): 747 to 2,204 s each on 32 vCPUs (AMD EPYC)."]}